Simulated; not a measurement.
{"series": "Kinks in the step along [1-11] on Ta(110)", "what_changes": "the kinks' spacing", "about": "These values are gathered from the members' own records, and the series may have further members that aren't given here. A pair of members is compared in the methods that have both. The methods disagree on it if two put it in opposite orders, each by more than any stated margin, and it's otherwise too close to tell if one is within that margin. Signs are counted likewise. A percentage is null where the mean size is within the margin. Agreement between methods doesn't show that they're right.", "quantities": [{"quantity": "the kink's energy, in meV", "methods_and_checks": ["Single points in VASP on PBEsol's structures, each stretched to the method's own bulk lattice, at 0 K and with no reconstruction. The slabs are about 18 Å thick, with 0.3 eV of smearing. The method missed our check against ten measured kink energies: r²SCAN+rVV10 was within about 35% on Cu, Ag and Ni, up to 53% high on Pt, and far off on Pb. It was far off on TiN too, in a comparison that isn't like for like."], "members": [{"member": "8.5 Å", "note": "A numerical check moves PBEsol's 163 meV by 16 meV, so the values may be off by about as much.", "r²SCAN+rVV10": 129.0, "PBEsol": 163.0, "RPBE": 115.0, "LDA": 186.0}, {"member": "11.4 Å", "note": "In r²SCAN+rVV10, spin lowers a thinner kinked slab by 5 meV for each kink, so that method's values, which are without spin, aren't of its lowest state. The other methods weren't tried with spin.", "r²SCAN+rVV10": 121.0, "PBEsol": 153.0, "RPBE": 108.0, "LDA": 177.0}], "agreement": {"margin": 15.0, "all methods": {"on_each_member's_sign": {"agree": 2, "disagree": 0}, "on_each_pair's_order": {"agree": 0, "disagree": 0, "too_close_to_tell": 1}}, "PBEsol against r²SCAN+rVV10": {"on_each_member's_sign": {"agree": 2, "disagree": 0}, "on_each_pair's_order": {"agree": 0, "disagree": 0, "too_close_to_tell": 1}, "mean_difference": 33.0, "mean_absolute_difference_as_percent_of_the_mean_size": 26.4, "mean_absolute_difference_in_changes_between_members_as_percent_of_their_mean_size": null}, "RPBE against r²SCAN+rVV10": {"on_each_member's_sign": {"agree": 2, "disagree": 0}, "on_each_pair's_order": {"agree": 0, "disagree": 0, "too_close_to_tell": 1}, "mean_difference": -13.5, "mean_absolute_difference_as_percent_of_the_mean_size": 10.8, "mean_absolute_difference_in_changes_between_members_as_percent_of_their_mean_size": null}, "LDA against r²SCAN+rVV10": {"on_each_member's_sign": {"agree": 2, "disagree": 0}, "on_each_pair's_order": {"agree": 0, "disagree": 0, "too_close_to_tell": 1}, "mean_difference": 56.5, "mean_absolute_difference_as_percent_of_the_mean_size": 45.2, "mean_absolute_difference_in_changes_between_members_as_percent_of_their_mean_size": null}}}]}